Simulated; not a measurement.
{"formula": "CeNi2Sn2", "space_group": "P4/nmm", "property": "Bader charges", "method": {"name": "r²SCAN, with Bader's analysis of the density", "program": "our DFT code", "known_error": "In our tests on over 100 crystals, our DFT code's and VASP's mean charges of an element differed by 0.01 e in the median, and by about 0.3 e at most, in perchlorates, where our DFT code's match a calculation with all the electrons."}, "notes": ["Sites are numbered by element in the order of the structure's list, and are given only where an element's atoms differ by 0.05 e or more.", "A Bader charge is not an oxidation state: in a salt it's usually smaller, and in an alloy it also counts how the atoms share the space.", "Our own script averages the atoms' charges, and gives any maximum of the density on a bond between two like atoms of a non-metal or metalloid to those atoms.", "Electrons between the atoms, as in an electride, count as an atom's unless the density has a maximum there.", "The values leave out spin–orbit coupling.", "The remaining notes are on the crystal's structure and ground state.", "r²SCAN leaves the 4f electron of trivalent Ce at the Fermi level, which can make an insulator a metal. A partly filled 4f shell has several states in r²SCAN, and a calculation can end in one that is up to 0.1 eV per atom above the lowest.", "r²SCAN can give a metal moments that are too large, or that the real one lacks, and can choose the wrong order."], "structure": {"origin_choice": 2, "cell": {"a": 4.446, "c": 10.051}, "sites": [["Ce", "2c", 0.25, 0.25, 0.239], ["Ni", "2a", 0.75, 0.25, 0], ["Ni", "2c", 0.25, 0.25, 0.6267], ["Sn", "2b", 0.75, 0.25, 0.5], ["Sn", "2c", 0.25, 0.25, 0.8756]], "relaxed_in": "r²SCAN", "starting_structure": "a calculated one from the Materials Project"}, "values": {"mean_charges_e": {"Ce": 1.52, "Ni": -0.61, "Sn": -0.15}, "charges_of_unlike_sites_e": {"Ni1": -0.52, "Ni2": -0.69, "Sn1": -0.06, "Sn2": -0.24}, "mean_basin_volumes_Å3": {"Ce": 21.6, "Ni": 16.5, "Sn": 22.4}}, "ground_state": {"method": "r²SCAN", "program": "our DFT code", "energy_above_hull_meV_per_atom": 0, "magnetic_order": "antiferromagnetic"}, "run_times": {"this_property": ["Our DFT code, r²SCAN single point with Bader charges (20 atoms, 216 k-points, spin-polarised): 4.3 min on 16 vCPUs (Intel Xeon)."]}}